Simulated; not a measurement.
{"formula": "Ag(NH3)Br", "space_group": "P2_1/m", "property": "orbital make-up of the electronic states", "method": {"name": "r²SCAN+rVV10, with Löwdin's projections of the states", "program": "our DFT code", "known_error": "In our tests on 61 crystals, our DFT code and VASP agreed within 0.05 eV on a centre and 1 point on a share nine times in ten, but another choice of orbitals often changes a share by 10 to 60% of itself, and typically moves a centre by 0.1 eV, or by 0.3 for an early metal's d and 0.7 for a metal's p."}, "notes": ["Our DFT code projects the states on free atoms' orbitals, made orthogonal by Löwdin's method, and our own script averages over energy, so counts and shares are approximate.", "A shell's centre is the mean energy of the middle 80% of its filled states, over all its element's atoms, and its marks are the means around their 10% and 90% points. Its count includes its share of the bonds, so a formally empty shell has one too.", "What a shell has below the lowest energy that is counted, as in the 2s bands of N, O and F, is left out, so its count can be short.", "Energies are from the valence-band top, and states are counted down to −12 eV. A shell may have gaps between its marks, so its centre is a mean and needn't be a level. Weight in a distant band can pull a mark far out, and the centre too.", "The shares of the highest filled and the lowest empty state are means over any states that are degenerate with them. Those within 0.3 eV can differ, since a flatter band nearby can outweigh that state.", "These states are calculated without spin–orbit coupling, which would split Br 4p.", "The remaining notes are on the crystal's structure and ground state.", "r²SCAN+rVV10 puts Cu's and Ag's filled d levels too high, so such a compound's gap is typically 0.6 to 1.1 eV too narrow, and can close."], "caution": "Some of these results are doubtful; see the notes after them.", "structure": {"cell": {"a": 4.172, "b": 5.734, "c": 6.741, "beta": 96.37}, "sites": [["Ag", "2e", 0.1591, 0.25, 0.0269], ["N", "2e", 0.9575, 0.25, 0.3127], ["H", "2e", 0.1343, 0.25, 0.4298], ["H", "4f", 0.1835, 0.607, 0.674], ["Br", "2e", 0.5394, 0.25, 0.7561]], "relaxed_in": "r²SCAN+rVV10", "starting_structure": "a measured one from the Crystallography Open Database"}, "values": {"filled_shells": {"Ag 4d": {"electrons_per_atom": 9.9, "centre_eV": -2.33, "lower_mark_eV": -3.7, "upper_mark_eV": -0.9}, "N 2p": {"electrons_per_atom": 4.3, "centre_eV": -5.95, "lower_mark_eV": -7.5, "upper_mark_eV": -1.9}, "H 1s": {"electrons_per_atom": 0.5, "centre_eV": -7.27, "lower_mark_eV": -7.5, "upper_mark_eV": -5.6}, "Br 4p": {"electrons_per_atom": 5.6, "centre_eV": -2.18, "lower_mark_eV": -3.6, "upper_mark_eV": -0.5}}, "shares_within_0.3_eV_of_the_valence_band_top_percent": {"Ag 4d": 42, "Br 4p": 37, "N 2p": 12, "the rest": 8}, "shares_within_0.3_eV_of_the_conduction_band_bottom_percent": {"H 1s": 13, "Br 4p": 9, "Ag 4d": 8, "N 2p": 4, "the rest": 67}, "shares_of_the_highest_filled_state_percent": {"Br 4p": 42, "Ag 4d": 39, "N 2p": 12, "the rest": 7}, "shares_of_the_lowest_empty_state_percent": {"H 1s": 13, "Ag 4d": 9, "Br 4p": 7, "N 2p": 3, "the rest": 68}}, "ground_state": {"method": "r²SCAN+rVV10", "program": "our DFT code", "energy_above_hull_meV_per_atom": 64, "magnetic_order": "none"}, "notes_on_the_results": {"notes": ["The rest of the states lies in shells that aren't named, such as most elements' outer s, or in no orbital, as between the atoms. At the conduction-band bottom it is so large that the named shells are a poor description. Most metals' empty p shells aren't projected on, so their neighbours' counts and shares take in part of that weight."]}, "run_times": {"this_property": ["Our DFT code, r²SCAN+rVV10 single point with density of states (12 atoms, 120 k-points, 1,260-point k-mesh for the density of states): 22 s on 16 vCPUs (AMD EPYC)."]}}